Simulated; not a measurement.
{"formula": "K2Na4Be2O5", "space_group": "P4_2/mnm", "property": "point defect", "of": {"defect": "Na on K's site"}, "method": {"name": "r²SCAN supercell at one k-point, searched from several starting structures in PBEsol, corrected for its size, and set against HSE06's band edges", "program": "VASP 6.6.1, with our DFT code for the band edges and the permittivity, and pydefect 0.10.1 for the correction"}, "notes": ["Charges from +2 to −2 were calculated, in a supercell of 104 atoms whose images lie 11.8 Å apart. There, at one mean-value k-point, away from Γ, VASP relaxed 15 defect structures with PBEsol, and then, with r²SCAN, the best at each charge that the defect held. A relaxation stops, often at its first step in the second functional, once it is predicted to gain under 4 meV more in the first or 8 meV in the second, and that gain is counted. One that runs out of steps may have up to 50 meV left. The size correction (after Kumagai and Oba) uses a static permittivity of 6.4 to 7.3 by axis.", "O₂ is taken as no richer than at 1000 K and 1 bar, and all else is at 0 K.", "An electron that might trap itself beside it wasn't sought. Only the nearest neighbours are listed, so longer bonds may be left out. HSE06 often makes so wide a gap too narrow, by a few tenths of an eV or, in the widest, by over 2 eV, so levels may lie further from one edge or both than is given, and one just inside the true gap may be missed. The edges' error also passes into the formation energies of charged states, and of those with a shallow or localised carrier.", "The remaining notes are on the crystal's structure and ground state.", "The gap in r²SCAN is typically 20 to 30% too narrow, by our tests."], "caution": "Some of these results are doubtful; see the notes after them.", "structure": {"cell": {"a": 5.923, "c": 9.948}, "sites": [["K", "4f", 0.32, 0.32, 0], ["Na", "4d", 0, 0.5, 0.25], ["Na", "4e", 0, 0, 0.2256], ["Be", "4g", 0.1873, 0.8127, 0], ["O", "2a", 0, 0, 0], ["O", "8j", 0.2257, 0.2257, 0.3619]], "relaxed_in": "r²SCAN", "starting_structure": "a calculated one from the Materials Project"}, "values": {"host_band_gap_eV": 4.14, "stable_charges": [0], "transition_levels": [], "formation_energy_with_fermi_level_at_valence_band_top_eV": {"0": -0.16}, "formation_energy_with_fermi_level_in_mid_gap_eV": -0.16, "growth_for_these_energies": {"favours_the_defect": "most", "chemical_potentials_from_elements_at_0_K_eV": {"Na": 0.0, "K": -0.04}, "in_equilibrium_with": ["solid Na₆Be₂O₅ (structure by analogy)"]}, "opposite_growth": {"chemical_potentials_from_elements_at_0_K_eV": {"Na": -0.32, "K": 0.0}, "in_equilibrium_with": ["solid K₄BeO₃ (structure by analogy)", "solid K₄Be₃O₅ from the Materials Project"], "adds_to_formation_energy_eV": 0.36}}, "ground_state": {"method": "r²SCAN", "program": "our DFT code", "energy_above_hull_meV_per_atom": 0, "magnetic_order": "none"}, "notes_on_the_results": {"notes": ["Its formation energy is below zero at every Fermi level, so either the crystal takes up this defect in bulk, or a competing phase that would limit it isn't listed.", "Aligned by the mean electrostatic potential, HSE06's valence-band top lies 0.80 eV below r²SCAN's, and its conduction-band bottom 0.18 eV above r²SCAN's, whose gap is 3.17 eV with the supercell's settings. Unless it is said below, a deep level stays put while those edges move, so its depth changes by that edge's shift.", "At a charge of 0, it has 5 O at 2.36 to 2.61 Å, 1 K at 2.83 Å, 4 Be at 2.87 to 3.14 Å and 2 Na at 3.02 Å, where K had 5 O at 2.68 to 2.78 Å, 1 K at 3.01 Å, 4 Be at 3.02 to 3.11 Å and 2 Na at 3.12 Å. At a charge of +1 the defect has the localised hole. It is shared by two O, which close from 2.69 to 2.48 Å and hold 42% and 39% of its orbital.", "The following capture's numbers are only for information, and aren't settled, since the energy of one of its two charges isn't. At a charge of +1 the defect can capture an electron from the conduction-band bottom, which frees 3.44 eV. The atoms then move, by 2.2 amu^½ Å in mass-weighted distance, and give 1.01 eV to phonons, so the emission peaks at 2.43 eV. Of that relaxation, 0.37 eV is the correction for the cell's size, mostly for the ions' polarisation beyond it. The motion and its forces are only those within the cell. By the forces that set off that motion, the phonons' mean energy is 71 meV, and so the Huang–Rhys factor is 14. That makes the band 0.63 eV wide at half its height in the cold, and 0.67 eV at 300 K. The two states' parabolas cross 1.5 eV up, which is the classical barrier to capture without light. Any error in HSE06's gap passes into these energies.", "A hole traps itself beside it by 0.71 eV, and in the perfect crystal by 0.70 eV, so the defect hardly binds it, and the energy and levels at a charge of +1 aren't counted.", "These numbers aren't settled, and are only for information. With the Fermi level at the valence-band top, the formation energy came out at −0.86 eV at a charge of +1. A localised carrier's energy is from an orbital of the distorted cell without it, and moves with its band edge from r²SCAN to HSE06. Counted from the valence-band top, the runs put the level (+1/0) at 0.71 eV."], "on_the_method": {"known_error": "This sort of defect wasn't checked systematically, but donors' levels deeper than 0.1 eV were 0.4 eV from measured ones on average, and anion vacancies' 0.6 eV; formation energies were 0.5 eV off for Schottky and Frenkel pairs, nearly all in halides, and a like calculation of neutral oxygen vacancies was 0.8 eV off."}}, "run_times": {"this_property": ["Our DFT code, r²SCAN single point (26 atoms, 36 k-points): 16 s on 4 vCPUs (Intel Xeon).", "Our DFT code, HSE06 single point with band energies (26 atoms, 18 k-points, bands at 1 k-point): 33 s on 16 vCPUs (AMD EPYC).", "Our DFT code, r²SCAN single point with band energies (26 atoms, 75 k-points, bands at 4 k-points): 12 s on 4 vCPUs (Intel Xeon).", "Our DFT code, r²SCAN DFPT Γ-point phonons, permittivity and Born charges with their ground state (26 atoms, 36 k-points, further k-points of its own for the field's response): 37 s on 16 vCPUs (AMD EPYC).", "pydefect, finite-size charge corrections, 16 runs: 2 to 5 s each on 4 vCPUs (AMD EPYC), summing to 44 s.", "Its runs, timed or not, include those on the perfect crystal, and any on an element, but not those behind its hull of competing phases."]}}